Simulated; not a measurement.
{"material": "ZrO2 with Er on 6.25% of the cation sites and compensating vacancies on 1.56% of the O sites, as a (111) film at -2% biaxial strain", "series": ["ZrO2 with 2 X on cation sites and 1 anion vacancy, in a cell of 32 formula units, as a (111) film at -2% strain: the element X changes", "Fluorite oxides with 2 Er on cation sites and 1 anion vacancy, in a cell of 32 formula units, as a (111) film at -2% strain: the host changes", "ZrO2 with 2 Er on cation sites and 1 anion vacancy, in a cell of 32 formula units, as a (111) film: the strain changes"], "method": "Plane-wave PAW DFT in our DFT code, with static nuclei, in a neutral periodic cell of 32 formula units, Zr30Er2O63. Structures were searched with the learned potential PET-MAD, which also proposed the steps, and relaxed on r²SCAN+rVV10's forces at the k-point (¼, ¼, ¼). Values in r²SCAN, PBEsol and LDA are each relaxed again in that functional, on its own lattice, and HSE06's are single points on the r²SCAN+rVV10 structures. Energies, gaps and charges are taken on four k-points that include Γ, after a search for lower electronic states, which also tries spin in the main method, and in the others if the gap is narrow. A gap is between the last filled and the first empty level there, a defect's included. The smooth cutoff is centred at 570 eV, or 510 eV in HSE06. The film is a bulk cell with no surfaces, whose plane is held at this strain from the same composition's stress-free polar phase (positive is tensile). It can stretch and shear out of that plane. The polar phase's long axis is a, its polar and spacer layers alternate along b, and its polar axis is c. Space groups are those of the pure oxides. The starting state was tested for a plateau by relaxing its atoms further, towards 0.001 eV/Å, and then its cell if they moved, and any fall of over 0.5 meV per formula unit was kept. The reversed states and any minimum on a route weren't tested so. The cations are in one fixed quasi-random arrangement. The 4f shell of Er is held in the core. Coordinations are Hoppe's effective ones, with their weighted bond lengths. The dopants' and vacancies' sites aren't searched again in the reversed state, so it can differ in energy. Uniform reversal is a climbing elastic band on which the rows of anions along c are held in step, as is the ions' net shift along a and b. The atoms are otherwise free. A barrier is its top over the starting state. That top wasn't tested for a second unstable direction, so a lower way may lie beside it. The polarisation is half the charge that a reversal moves along c, by Berry phases. Those phases, and the images' and the reversed state's energies, are at (¼, ¼, ¼). The steepest slope is the field along c at which the band's own path would run downhill throughout. Nothing is relaxed in a field, so it only estimates the intrinsic coercive field. Real films switch by nuclei and moving walls, at lower fields. The free path holds no atoms, and its barrier depends on the cell's size. It was searched with PET-MAD, on which its way between the saddles rests. The other methods have only the saddle that is highest in the main one.", "known_errors": ["The checks against measurements give mean differences, for r²SCAN+rVV10 unless another method is named. Our marks were set beforehand. A value's is in brackets, and changes between compositions or stresses have to be within 50% of their size, with 80% going the right way.", "The polarisation by the tetragonal route, against spontaneous ones inferred from Y-doped HfO2 films: 12% off on 3 values (mark 20%). This met our marks.", "That polarisation, against √3 times the remanent one of (111) HfO2 films with Ce, Y or Zr: 2.1 times as large on 5 values (mark 20%); the changes are 46% off; 2 of 2 go the right way. This missed our marks. A remanent value counts only the part of a film that is polar and switches.", "The steepest slope of a uniform reversal's energy against its polarisation, on the route where it's least, against the coercive fields along c of (111) HfO2 films with Ce, Y or Zr: 7.7 times as large on 5 values (mark 50%). This missed our marks. Films switch by nuclei and moving walls.", "Barriers have no measured values. Other dopants weren't checked, nor the effects of vacancies or strain.", "VASP's r²SCAN+rVV10 differs by 4% on 22 barriers (of 74 meV per formula unit on average).", "In undoped crystals, on 24 barriers (of 106 meV per formula unit on average), the differences from the RPA are 5% for r²SCAN+rVV10, 7% for r²SCAN, 5% for PBEsol, 9% for LDA and 12% for HSE06.", "The free path is searched twice, the second time harder, and the lower sound one is kept. ", "Our DFT code warns that the Berry phases' mesh is coarse, but 2×2×4 k-points changed 15 polarisations by 0.3% at most.", "Another quasi-random arrangement of the dopants changed 48 uniform barriers by 11% on average, and 37 meV per formula unit at most."], "starting_state": {"r²SCAN+rVV10": {"a_b_c_A": [5.229, 5.042, 5.088], "angles_deg": [88.3, 88.5, 88.6], "volume_per_cation_site_A3": 33.5, "by_element": {"Er": {"coordination": 6.4, "bond_A": 2.236, "bader_charge_e": 2.19}, "Zr": {"coordination": 6.7, "bond_A": 2.13, "bader_charge_e": 2.68}, "O": {"coordination": 3.4, "bond_A": 2.134, "bader_charge_e": -1.35}}, "mean_anion_shifts_from_fluorite_A": {"tetragonal_along_a": 0.337, "polar_along_c": 0.279, "antipolar_along_c": 0.27}, "mean_stress_in_the_plane_GPa": -7.6}, "gap_eV": {"r²SCAN+rVV10": 3.69, "HSE06": 4.79}}, "uniform_reversal": {"by the tetragonal structure": {"motion": "The threefold oxygens go back through their fluorite sites, and the same layers end polar.", "barrier_meV_per_formula_unit": {"r²SCAN+rVV10": 27.4, "r²SCAN": 27.3, "PBEsol": 26.3, "LDA": 21.6, "HSE06": 25.4}, "polarisation_uC_per_cm2": {"r²SCAN+rVV10": 50.9, "r²SCAN": 49.2, "PBEsol": 51.4, "LDA": 52.2}, "steepest_slope_as_a_field_there_and_back_MV_per_cm": {"r²SCAN+rVV10": [8.1, 6.1], "r²SCAN": [6.9, 5.1], "PBEsol": [7.8, 6.0], "LDA": [10.6, 8.8]}, "reversed_state's_energy_meV_per_formula_unit": {"r²SCAN+rVV10": 13.5, "r²SCAN": 13.6, "PBEsol": 12.6, "LDA": 11.4}, "r²SCAN+rVV10": {"tetragonal_minimum": "yes", "note": "A structure on the way lies below both polar states, so they're only metastable against it.", "polarisation_normal_to_the_film_uC_per_cm2": 30.3, "anions'_mean_travel_against_the_cations_A": 0.547, "effective_charge_of_an_anion_over_that_travel_e": -1.98, "images": {"charge_switched_uC_per_cm2": [0.0, 6.6, 13.8, 22.0, 30.5, 40.2, 50.7, 61.5, 71.9, 82.6, 88.6, 95.1, 101.8], "energy_meV_per_formula_unit": [0.0, 4.3, 12.5, 17.1, 12.6, 0.6, -7.2, 2.2, 19.3, 27.5, 24.6, 17.7, 13.5], "largest_force_left_eV_per_A": 0.03}}, "top": {"r²SCAN+rVV10": {"a_b_c_A": [5.232, 5.069, 5.083], "angles_deg": [88.1, 88.5, 88.3], "volume_per_cation_site_A3": 33.66, "by_element": {"Er": {"coordination": 6.5, "bond_A": 2.234, "bader_charge_e": 2.2}, "Zr": {"coordination": 6.5, "bond_A": 2.129, "bader_charge_e": 2.69}, "O": {"coordination": 3.3, "bond_A": 2.135, "bader_charge_e": -1.35}}, "mean_anion_shifts_from_fluorite_A": {"tetragonal_along_a": 0.291, "polar_along_c": -0.158, "antipolar_along_c": -0.129}, "mean_stress_in_the_plane_GPa": -6.5}, "gap_eV": {"r²SCAN+rVV10": 4.05, "HSE06": 5.16}}}, "with the layers changing roles": {"motion": "The spacer layers turn polar as the polar ones turn into spacers. Halfway is the Pbcn structure, or the tetragonal one where the antipolar shift vanishes.", "barrier_meV_per_formula_unit": {"r²SCAN+rVV10": 32.3, "r²SCAN": 31.1, "HSE06": 29.8}, "polarisation_uC_per_cm2": {"r²SCAN+rVV10": 52.5, "r²SCAN": 50.5, "PBEsol": 53.0, "LDA": 54.6}, "steepest_slope_as_a_field_there_and_back_MV_per_cm": {"r²SCAN+rVV10": [8.4, 5.6], "r²SCAN": [6.8, 4.4], "PBEsol": [7.9, 5.4], "LDA": [10.9, 8.5]}, "reversed_state's_energy_meV_per_formula_unit": {"r²SCAN+rVV10": 17.7, "r²SCAN": 18.2, "PBEsol": 19.0, "LDA": 19.8}, "antipolar_shift_near_halfway_A": {"r²SCAN+rVV10": 0.02, "r²SCAN": 0.01, "PBEsol": 0.01, "LDA": 0.01}, "r²SCAN+rVV10": {"note": "A structure on the way lies below both polar states, so they're only metastable against it.", "polarisation_normal_to_the_film_uC_per_cm2": 31.3, "anions'_mean_travel_against_the_cations_A": 0.563, "effective_charge_of_an_anion_over_that_travel_e": -1.98, "images": {"charge_switched_uC_per_cm2": [0.0, 4.5, 9.0, 13.8, 18.7, 24.2, 30.2, 36.6, 43.9, 53.3, 60.6, 67.3, 73.8, 79.8, 83.8, 90.5, 95.5, 100.3, 105.0], "energy_meV_per_formula_unit": [0.0, 2.2, 7.1, 12.7, 16.7, 17.4, 13.7, 6.6, -1.0, -3.0, 4.9, 16.5, 26.3, 31.6, 32.5, 29.3, 24.5, 20.0, 17.7], "largest_force_left_eV_per_A": 0.07}}, "top": {"r²SCAN+rVV10": {"a_b_c_A": [5.228, 5.072, 5.084], "angles_deg": [88.0, 88.6, 88.3], "volume_per_cation_site_A3": 33.66, "by_element": {"Er": {"coordination": 6.7, "bond_A": 2.249, "bader_charge_e": 2.2}, "Zr": {"coordination": 6.4, "bond_A": 2.126, "bader_charge_e": 2.69}, "O": {"coordination": 3.3, "bond_A": 2.133, "bader_charge_e": -1.35}}, "mean_anion_shifts_from_fluorite_A": {"tetragonal_along_a": 0.294, "polar_along_c": -0.163, "antipolar_along_c": 0.147}, "mean_stress_in_the_plane_GPa": -6.9}, "gap_eV": {"r²SCAN+rVV10": 3.98, "HSE06": 5.08}}}, "across the cation planes": {"motion": "The threefold oxygens go on through a plane of cations, by the Pbcm structure. That moves charge the opposite way to the other two routes.", "barrier_meV_per_formula_unit": {"r²SCAN+rVV10": 119.5, "r²SCAN": 132.5, "PBEsol": 124.4, "LDA": 121.4, "HSE06": 152.8}, "polarisation_uC_per_cm2": {"r²SCAN+rVV10": 65.6, "r²SCAN": 67.0, "PBEsol": 65.8, "LDA": 66.7}, "steepest_slope_as_a_field_there_and_back_MV_per_cm": {"r²SCAN+rVV10": [14.2, 12.6], "r²SCAN": [14.8, 13.7], "PBEsol": [14.7, 13.4], "LDA": [14.8, 13.4]}, "reversed_state's_energy_meV_per_formula_unit": {"r²SCAN+rVV10": 7.0, "r²SCAN": 7.3, "PBEsol": 7.2, "LDA": 6.7}, "r²SCAN+rVV10": {"polarisation_normal_to_the_film_uC_per_cm2": 39.1, "anions'_mean_travel_against_the_cations_A": 0.695, "effective_charge_of_an_anion_over_that_travel_e": -2.01, "images": {"charge_switched_uC_per_cm2": [0.0, 7.3, 16.7, 29.7, 46.2, 65.3, 83.6, 100.4, 114.1, 123.8, 131.3], "energy_meV_per_formula_unit": [0.0, 5.4, 25.8, 63.8, 101.7, 119.6, 102.6, 64.2, 29.6, 11.6, 7.0], "largest_force_left_eV_per_A": 0.07}}, "top": {"r²SCAN+rVV10": {"a_b_c_A": [5.264, 4.999, 4.997], "angles_deg": [89.8, 89.1, 88.7], "volume_per_cation_site_A3": 32.86, "by_element": {"Er": {"coordination": 6.3, "bond_A": 2.251, "bader_charge_e": 2.19}, "Zr": {"coordination": 6.1, "bond_A": 2.116, "bader_charge_e": 2.67}, "O": {"coordination": 3.1, "bond_A": 2.11, "bader_charge_e": -1.34}}, "mean_anion_shifts_from_fluorite_A": {"tetragonal_along_a": 0.366, "polar_along_c": 0.614, "antipolar_along_c": 0.614}, "mean_stress_in_the_plane_GPa": -5.5}, "gap_eV": {"r²SCAN+rVV10": 3.51, "HSE06": 4.57}}}}, "easiest_uniform_route": {"r²SCAN+rVV10": "by the tetragonal structure", "r²SCAN": "by the tetragonal structure", "PBEsol": "by the tetragonal structure", "LDA": "by the tetragonal structure", "HSE06": "by the tetragonal structure"}, "lowest_free_path_found": {"search": "PET-MAD relaxed 14 paths, towards 3 reversed states. The one that was kept, by its r²SCAN+rVV10 top, began as the route by the tetragonal structure, taken as a moving front. It has 2 high summits in PET-MAD, of which r²SCAN+rVV10 refined 1.", "barrier_meV_per_formula_unit": {"r²SCAN+rVV10": 23.0, "r²SCAN": 22.8, "PBEsol": 21.9, "LDA": 17.5, "HSE06": 21.8}, "r²SCAN+rVV10": {"barrier_eV_per_cell": 0.74, "barrier_over_the_lowest_uniform_one": 0.84, "rows_of_oxygen_at_the_top": {"under a fifth of the way": 0, "on their way": 7, "over four fifths of the way": 1}}, "top": {"r²SCAN+rVV10": {"a_b_c_A": [5.221, 5.076, 5.092], "angles_deg": [87.9, 88.5, 88.4], "volume_per_cation_site_A3": 33.69, "by_element": {"Er": {"coordination": 6.4, "bond_A": 2.231, "bader_charge_e": 2.2}, "Zr": {"coordination": 6.5, "bond_A": 2.132, "bader_charge_e": 2.69}, "O": {"coordination": 3.3, "bond_A": 2.137, "bader_charge_e": -1.35}}, "mean_anion_shifts_from_fluorite_A": {"tetragonal_along_a": 0.29, "polar_along_c": -0.16, "antipolar_along_c": -0.127}, "mean_stress_in_the_plane_GPa": -5.9}, "gap_eV": {"r²SCAN+rVV10": 4.1, "HSE06": 5.21}}}, "changes": {"from": "ZrO2 with Er on 6.25% of the cation sites and compensating vacancies on 1.56% of the O sites, as a (111) film at 0% biaxial strain", "the barrier to uniform reversal by the tetragonal structure, in meV per formula unit": {"r²SCAN+rVV10": -4.4, "r²SCAN": -4.2, "PBEsol": -5.2, "HSE06": -6.4, "methods_agree_on_the_sign": "yes"}, "the barrier to uniform reversal with the layers changing roles, in meV per formula unit": {"r²SCAN+rVV10": -0.8, "LDA": -0.5, "HSE06": -2.1, "methods_agree_on_the_sign": "too close to tell"}, "the barrier to uniform reversal across the cation planes, in meV per formula unit": {"r²SCAN+rVV10": -15.8, "r²SCAN": -13.8, "PBEsol": -13.7, "LDA": -16.5, "HSE06": -12.6, "methods_agree_on_the_sign": "yes"}, "the barrier on the lowest free path found, in meV per formula unit": {"r²SCAN+rVV10": -5.3, "r²SCAN": -5.5, "PBEsol": -6.0, "LDA": -6.3, "HSE06": -6.5, "methods_agree_on_the_sign": "yes"}, "the polarisation that reverses by the tetragonal structure, in μC/cm²": {"r²SCAN+rVV10": 2.6, "r²SCAN": 2.6, "PBEsol": 2.3, "LDA": 1.5, "methods_agree_on_the_sign": "yes"}, "the polarisation that reverses across the cation planes, in μC/cm²": {"r²SCAN+rVV10": -0.8, "r²SCAN": -0.7, "PBEsol": -0.5, "LDA": 0.1, "methods_agree_on_the_sign": "too close to tell"}}, "r²SCAN+rVV10_structure_at_the_top_by_the_tetragonal_structure": {"cell_A": [[10.461, 0.19, 0.15], [0.114, 10.137, 0.15], [0.114, 0.19, 10.165]], "fractional_positions": {"Er": "0.9889 0.0063 0.0267; 0.2532 0.5090 0.2838", "Zr": "0.9893 0.0073 0.5297; 0.0137 0.2448 0.2784; 0.0035 0.2505 0.7768; 0.9932 0.5077 0.0306; 0.9885 0.5063 0.5269; 0.0101 0.7482 0.2749; 0.0085 0.7439 0.7802; 0.2587 0.0065 0.2788; 0.2589 0.0038 0.7768; 0.2341 0.2368 0.0122; 0.2407 0.2476 0.5318; 0.2612 0.5089 0.7848; 0.2429 0.7510 0.0300; 0.2386 0.7438 0.5307; 0.4913 0.0060 0.0256; 0.4863 0.0037 0.5248; 0.5118 0.2385 0.2850; 0.5011 0.2483 0.7783; 0.5101 0.5123 0.0143; 0.4896 0.5059 0.5244; 0.5095 0.7405 0.2763; 0.5048 0.7494 0.7723; 0.7663 0.0104 0.2862; 0.7599 0.0130 0.7823; 0.7364 0.2493 0.0352; 0.7407 0.2479 0.5341; 0.7643 0.5084 0.2818; 0.7638 0.5136 0.7815; 0.7433 0.7567 0.0286; 0.7422 0.7511 0.5280", "O": "0.1408 0.1189 0.1488; 0.1090 0.1082 0.3967; 0.1405 0.1092 0.6457; 0.1158 0.1236 0.8945; 0.1112 0.3680 0.1289; 0.1618 0.3470 0.3808; 0.0802 0.3542 0.6219; 0.1575 0.3611 0.8697; 0.1393 0.6199 0.1422; 0.1071 0.6189 0.4036; 0.1421 0.6074 0.6505; 0.1132 0.6154 0.8996; 0.0947 0.8584 0.1333; 0.1732 0.8551 0.3750; 0.0796 0.8529 0.6234; 0.1618 0.8582 0.8748; 0.3883 0.1564 0.1452; 0.3582 0.1347 0.4013; 0.3924 0.1339 0.6520; 0.3585 0.1284 0.8955; 0.4182 0.3902 0.3734; 0.3350 0.3886 0.6344; 0.3977 0.3810 0.9092; 0.3973 0.6209 0.1466; 0.3640 0.6433 0.4049; 0.3926 0.6324 0.6536; 0.3649 0.6343 0.8994; 0.3338 0.9010 0.1185; 0.4242 0.9015 0.3631; 0.3318 0.8905 0.6215; 0.4133 0.8927 0.8729; 0.6384 0.1099 0.1553; 0.6151 0.1113 0.4094; 0.6377 0.1191 0.6581; 0.6055 0.1310 0.9073; 0.5704 0.3575 0.1288; 0.6710 0.3518 0.3712; 0.5813 0.3583 0.6268; 0.6533 0.3783 0.8845; 0.6488 0.6133 0.1450; 0.6108 0.6092 0.3970; 0.6426 0.6143 0.6471; 0.6163 0.6309 0.8954; 0.5774 0.8512 0.1190; 0.6691 0.8515 0.3666; 0.5814 0.8566 0.6201; 0.6575 0.8734 0.8792; 0.8843 0.1478 0.1574; 0.8623 0.1410 0.4059; 0.8920 0.1396 0.6527; 0.8514 0.1471 0.8991; 0.8349 0.3990 0.1202; 0.9210 0.3995 0.3702; 0.8305 0.3968 0.6259; 0.9158 0.4001 0.8741; 0.8958 0.6380 0.1530; 0.8574 0.6374 0.4026; 0.8928 0.6408 0.6519; 0.8613 0.6391 0.9037; 0.8291 0.8939 0.1297; 0.9216 0.8984 0.3730; 0.8235 0.9054 0.6147; 0.9087 0.8926 0.8649"}}, "run_times": ["tighter r²SCAN+rVV10 relaxations of the phases in our DFT code, 5 runs (95 atoms): 52 to 155 s each on 8 vCPUs (AMD EPYC 9755, Intel Xeon).", "one route's r²SCAN+rVV10 relaxations and elastic bands in our DFT code, with starts and steps from PET-MAD, 3 runs (95 atoms): 821 to 1,755 s each on 8 vCPUs (AMD EPYC 9755, Intel Xeon 6975P-C).", "a search for paths with PET-MAD, and its r²SCAN+rVV10 saddles in our DFT code, 2 runs (95 atoms): 996 to 1,714 s each on 16 vCPUs (AMD EPYC 9755).", "r²SCAN+rVV10 single points in our DFT code, with a search for lower electronic states and Bader charges (95 atoms): 1,688 s on 8 vCPUs (AMD EPYC 9755).", "the phases, bands and saddle relaxed again in r²SCAN, in our DFT code, with steps from PET-MAD (95 atoms): 1,923 s on 8 vCPUs (AMD EPYC 9755).", "tighter r²SCAN relaxations of the phases in our DFT code (95 atoms): 257 s on 8 vCPUs (AMD EPYC 9755).", "r²SCAN single points in our DFT code, with a search for lower electronic states (95 atoms): 712 s on 8 vCPUs (AMD EPYC 9755).", "the phases, bands and saddle relaxed again in PBEsol, in our DFT code, with steps from PET-MAD (95 atoms): 1,045 s on 8 vCPUs (AMD EPYC 9755).", "tighter PBEsol relaxations of the phases in our DFT code (95 atoms): 178 s on 8 vCPUs (AMD EPYC 9755).", "PBEsol single points in our DFT code, with a search for lower electronic states (95 atoms): 510 s on 8 vCPUs (AMD EPYC 9755).", "the phases, bands and saddle relaxed again in LDA, in our DFT code, with steps from PET-MAD (95 atoms): 1,494 s on 8 vCPUs (AMD EPYC 9755).", "tighter LDA relaxations of the phases in our DFT code (95 atoms): 121 s on 8 vCPUs (AMD EPYC 9755).", "LDA single points in our DFT code, with a search for lower electronic states (95 atoms): 351 s on 8 vCPUs (AMD EPYC 9755).", "HSE06 single points in our DFT code, with a search for lower electronic states (95 atoms): 54 s on one H100.", "r²SCAN+rVV10 single points in our DFT code, with a search for lower electronic states and Berry phases (95 atoms): 2,148 s on 8 vCPUs (AMD EPYC 9755).", "r²SCAN single points in our DFT code, with a search for lower electronic states and Berry phases (95 atoms): 2,062 s on 8 vCPUs (AMD EPYC 9755).", "PBEsol single points in our DFT code, with a search for lower electronic states and Berry phases (95 atoms): 1,592 s on 8 vCPUs (AMD EPYC 9755).", "LDA single points in our DFT code, with a search for lower electronic states and Berry phases (95 atoms): 1,053 s on 8 vCPUs (AMD EPYC 9755)."]}